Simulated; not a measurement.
{"formula": "MgCd7Te8", "space_group": "F-43m", "property": "point defect", "of": {"defect": "interstitial H"}, "method": {"name": "r²SCAN+rVV10 supercell at one k-point, searched from several starting structures in PBEsol, corrected for its size, and set against HSE06's band edges", "program": "VASP 6.6.1, with our DFT code for the band edges and the permittivity, and pydefect 0.10.1 for the correction", "known_error": "Hydrogen's levels were 0.07 eV from measured ones on average in eight semiconductors; formation energies were 0.5 eV off for Schottky and Frenkel pairs, nearly all in halides, and a like calculation of neutral oxygen vacancies was 0.8 eV off."}, "notes": ["Charges from +1 to −1 were calculated, in a supercell of 64 atoms whose images lie 13.0 Å apart. There, at one mean-value k-point, away from Γ, VASP relaxed twelve defect structures with PBEsol, and then, with r²SCAN+rVV10, the best at each charge that the defect held. A relaxation stops, often at its first step in the second functional, once it is predicted to gain under 4 meV more in the first or 8 meV in the second, and that gain is counted. One that runs out of steps may have up to 50 meV left. The size correction (after Kumagai and Oba) uses a static permittivity of 9.9.", "H₂ is taken as no richer than at 1000 K and 1 bar, and all else is at 0 K.", "Only its likeliest places were calculated, so a lower one may have been missed. Only the nearest neighbours are listed, so longer bonds may be left out.", "The remaining notes are on the crystal's structure and ground state.", "The gap in r²SCAN+rVV10 is typically 20 to 30% too narrow, by our tests.", "With spin–orbit coupling a gap in r²SCAN+rVV10 is usually too narrow, so it needn't be nearer the real one than the gap without."], "caution": "Some of these results are doubtful; see the notes after them.", "values": {"host_band_gap_eV": 1.76, "stable_charges": [1, -1], "transition_levels": [{"charges": "+1/-1", "above_valence_band_eV": 1.06, "below_conduction_band_eV": 0.69}], "formation_energy_with_fermi_level_at_valence_band_top_eV": {"+1": 1.11, "0": 2.64, "-1": 3.24}, "formation_energy_with_fermi_level_in_mid_gap_eV": 1.99, "growth_for_these_energies": {"favours_the_defect": "most", "chemical_potentials_from_elements_at_0_K_eV": {"H": -0.71}, "in_equilibrium_with": ["H₂ gas at 1000 K and 1 bar"]}, "capture_of_a_carrier": {"charge_before": 0, "captures": "electron", "zero_phonon_line_eV": 1.16, "relaxation_energy_eV": 0.9, "mean_phonon_energy_meV": 47, "huang_rhys_factor": null, "classical_barrier_to_nonradiative_capture_eV": 0.02, "emission_peak_if_radiative_eV": null, "emission_width_at_300_K_eV": null}}, "structure": {"cell": {"a": 13.013}, "sites": [["Mg", "4a", 0, 0, 0], ["Cd", "4b", 0.5, 0.5, 0.5], ["Cd", "24g", 0.0007, 0.25, 0.25], ["Te", "16e", 0.1236, 0.1236, 0.1236], ["Te", "16e", 0.625, 0.625, 0.625]], "relaxed_in": "r²SCAN+rVV10", "starting_structure": "an ordered model of a disordered alloy, made by putting other elements into a structure from the Materials Project or the Crystallography Open Database and relaxing it with the learned potential PET-OMat"}, "ground_state": {"method": "r²SCAN+rVV10", "program": "our DFT code", "energy_above_hull_meV_per_atom": 1, "magnetic_order": "none"}, "notes_on_the_results": {"notes": ["Aligned by the mean electrostatic potential, HSE06's valence-band top lies 0.23 eV below r²SCAN+rVV10's, and its conduction-band bottom 0.17 eV above r²SCAN+rVV10's, whose gap is 1.36 eV with the supercell's settings. These values leave out spin–orbit coupling, which narrows the ground state's gap by 0.26 eV. Unless it is said below, a deep level stays put while those edges move, so its depth changes by that edge's shift.", "The level (+1/−1) takes more than one electron at once (negative U), and there the charge 0 lies 0.46 eV higher.", "At a charge of +1, it has 1 Te at 1.68 Å. At a charge of −1, it has 1 Mg at 1.84 Å and 1 Cd at 1.98 Å, and one Mg atom has moved 0.8 Å towards it.", "At a charge of 0 the defect can capture an electron from the conduction-band bottom, which frees 1.16 eV. The atoms then move, by 7.2 amu^½ Å in mass-weighted distance, and give 0.90 eV to phonons, so the emission peaks at 0.25 eV. Of that relaxation, 0.07 eV is the correction for the cell's size, mostly for the ions' polarisation beyond it. The motion and its forces are only those within the cell. By the forces that set off that motion, the phonons' mean energy is 47 meV, and so the Huang–Rhys factor is 19. That makes the band 0.49 eV wide at half its height in the cold, and 0.57 eV at 300 K. The two states' parabolas cross 0.02 eV up, which is the classical barrier to capture without light. Any error in HSE06's gap passes into these energies. This capture is at the level (0/−1), 0.60 eV above the valence-band top and 1.16 eV below the conduction-band bottom. That isn't among the levels above, since the state at a charge of 0 misses being stable by 0.46 eV where it comes nearest. In that state, with one unpaired electron and 69% of the atoms' spin on one H and one Te, it has 1 Cd at 2.01 Å and 1 Mg at 2.29 Å. Stiff modes rule the phonons' mean energy, and far softer ones the atoms' motion, so that Huang–Rhys factor can't be trusted. By these energies so much of what the capture frees goes to phonons that it would hardly give light, so its peak and width are only for information. In our tests in GaN, this method's emission peaks were 0.15 to 0.9 eV too low.", "These further numbers aren't settled. At a charge of 0 the search for a trapped electron found one that is bound by 0.20 eV, but only 22% of it lies on its leading atom. The distortion that traps the electron costs 0.67 eV, so that its light would peak at 0.88 eV.", "The remaining notes are on the crystal's structure and ground state.", "The ground state's band edges weren't searched for again with spin–orbit coupling, so its gap with that may be too wide."]}, "run_times": {"this_property": ["Our DFT code, r²SCAN single point, 2 runs (16 atoms): 9 s (16 k-points) and 15 s (4×4×4 k-mesh) on 4 vCPUs (AMD EPYC).", "Our DFT code, r²SCAN single point with band energies, 3 runs (16 atoms): from 10 s (16 k-points, bands at 2 k-points) to 31 s (16 k-points, bands at 22 k-points) on 4 vCPUs, summing to 62 s.", "Our DFT code, HSE06 single point (16 atoms, 3×3×3 k-mesh): 90 s on 16 vCPUs (AMD EPYC).", "Our DFT code, r²SCAN DFPT Γ-point phonons, permittivity and Born charges with their ground state (16 atoms, 4×4×4 k-mesh, 4×4×4 k-mesh for the density and further k-points of its own for the field's response): 2.1 min on 16 vCPUs (AMD EPYC).", "pydefect, finite-size charge corrections, 17 runs: 2 to 5 s each on 4 vCPUs (AMD EPYC), summing to 46 s.", "Its runs, timed or not, include those on the perfect crystal, and any on an element, but not those behind its hull of competing phases."]}}